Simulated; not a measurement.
{"series": "Capture at the levels of Bi_Zr in monoclinic ZrO₂", "what_changes": "the charge", "about": "These values are gathered from the members' own records, and the series may have further members that aren't given here. A pair of members is compared in the methods that have both. The methods disagree on it if two put it in opposite orders, each by more than any stated margin, and it's otherwise too close to tell if one is within that margin. Signs are counted likewise. A percentage is null where the mean size is within the margin. Agreement between methods doesn't show that they're right.", "quantities": [{"quantity": "the level above the valence band, in eV", "methods_and_checks": ["DFT, in supercells of 120 to 224 sites, with the screened hybrid HSE06, r²SCAN with 1/ε∞ of exact exchange (DD-r²SCAN), the middle-range hybrid HISS and plain r²SCAN. Each has its own band edges and its own curves, along the line between the two charges' minima. A small v is a vacancy. HSE06's levels passed their lab check, missing 55 measured ones, mostly in Si, Ge and GaN, by 0.13 eV on average (10% of the gap), while HISS's and r²SCAN's failed it. HSE06's differences within a host missed by 0.14 eV, nearly their own mean size, its only three in oxides were about 0.4 eV too shallow, and no gate oxide or silicon nitride was checked."], "members": [{"member": "(+1/0)", "note": "0 is never the stable charge.", "HSE06": 2.11, "DD-r²SCAN": 2.49, "HISS": 2.7, "r²SCAN": 1.4}, {"member": "(0/-1)", "note": "0 is never the stable charge.", "HSE06": 1.85, "DD-r²SCAN": 2.23, "HISS": 2.33, "r²SCAN": 1.27}], "agreement": {"margin": 0.03, "all methods": {"on_each_member's_sign": {"agree": 2, "disagree": 0}, "on_each_pair's_order": {"disagree": 0}}, "DD-r²SCAN against HSE06": {"on_each_member's_sign": {"agree": 2, "disagree": 0}, "on_each_pair's_order": {"disagree": 0}, "mean_difference": 0.38, "mean_absolute_difference_as_percent_of_the_mean_size": 19.2, "mean_absolute_difference_in_changes_between_members_as_percent_of_their_mean_size": 0.0}, "HISS against HSE06": {"on_each_member's_sign": {"agree": 2, "disagree": 0}, "on_each_pair's_order": {"disagree": 0}, "mean_difference": 0.535, "mean_absolute_difference_as_percent_of_the_mean_size": 27.0, "mean_absolute_difference_in_changes_between_members_as_percent_of_their_mean_size": 42.3}, "r²SCAN against HSE06": {"on_each_member's_sign": {"agree": 2, "disagree": 0}, "on_each_pair's_order": {"disagree": 0}, "mean_difference": -0.645, "mean_absolute_difference_as_percent_of_the_mean_size": 32.6, "mean_absolute_difference_in_changes_between_members_as_percent_of_their_mean_size": 50.0}}}, {"quantity": "the mean of the two charges' relaxation energies, in eV", "methods_and_checks": ["DFT, in supercells of 120 to 224 sites, with the screened hybrid HSE06, r²SCAN with 1/ε∞ of exact exchange (DD-r²SCAN), the middle-range hybrid HISS and plain r²SCAN. Each has its own band edges and its own curves, along the line between the two charges' minima. A small v is a vacancy. These missed their lab check: 20 in HSE06, mostly in GaN, were too large by 0.17 eV on average (53% of their mean), as an offset and not a factor, though changes within a host were good to 28%."], "members": [{"member": "(+1/0)", "note": "0 is never the stable charge.", "HSE06": 1.08, "DD-r²SCAN": 1.13, "HISS": 1.24, "r²SCAN": 0.94}, {"member": "(0/-1)", "note": "0 is never the stable charge.", "HSE06": 0.89, "HISS": 1.02}]}, {"quantity": "the classical barrier to capturing an electron, in eV, where the level is in the gap and the curves give one under 2.5", "methods_and_checks": ["DFT, in supercells of 120 to 224 sites, with the screened hybrid HSE06, r²SCAN with 1/ε∞ of exact exchange (DD-r²SCAN), the middle-range hybrid HISS and plain r²SCAN. Each has its own band edges and its own curves, along the line between the two charges' minima. A small v is a vacancy. These missed their lab check: half of 16 in HSE06 were 0.12 to 2.3 eV where the measured activation energy is under 0.09, so a high one doesn't show that the real capture is slow."], "members": [{"member": "(+1/0)", "note": "0 is never the stable charge. HSE06's, DD-r²SCAN's and HISS's rest on an extended curve."}, {"member": "(0/-1)", "note": "0 is never the stable charge."}]}, {"quantity": "the classical barrier to capturing a hole, in eV, where the level is in the gap and the curves give one under 2.5", "methods_and_checks": ["DFT, in supercells of 120 to 224 sites, with the screened hybrid HSE06, r²SCAN with 1/ε∞ of exact exchange (DD-r²SCAN), the middle-range hybrid HISS and plain r²SCAN. Each has its own band edges and its own curves, along the line between the two charges' minima. A small v is a vacancy. These missed their lab check: half of 16 in HSE06 were 0.12 to 2.3 eV where the measured activation energy is under 0.09, so a high one doesn't show that the real capture is slow."], "members": [{"member": "(+1/0)", "note": "0 is never the stable charge.", "r²SCAN": 0.09}, {"member": "(0/-1)", "note": "0 is never the stable charge."}]}]}